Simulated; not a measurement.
{"formula": "HgInBF4", "space_group": "C2/m", "property": "refractive index and optical absorption", "method": {"name": "r²SCAN+rVV10 by independent particles, moved to HSE06's gap, without excitons, local fields, phonons or spin–orbit coupling", "program": "dft", "known_error": "In our tests on 54 crystals with direct gaps over 1.2 eV, it missed the refractive index measured below the gap by 3% on average, while Abbe numbers were about a quarter too high, and absorption near the edge was often only half the measured."}, "notes": ["Local fields, which are strong in a molecule or a molecular ion, would lower the index most along its bonds, and can halve the birefringence. If p, d or f levels of Hg form a band edge, spin–orbit coupling mixes them, which can brighten a weak or forbidden transition, though not one that parity forbids, and can shrink the spread between polarisations.", "The onsets share the error of HSE06's gap. In our tests on 150 semiconductors to which it gave 1 to 4 eV, HSE06 missed the measured gap by 0.3 eV on average, and was up to about 1 eV too narrow in ionic ones.", "Coordinates of k are in the reciprocal axes of the conventional cell."], "caution": "Some of these results are doubtful; see the notes after them.", "values": {"refractive_index_at_long_wavelengths": 2.38, "electronic_permittivity": 5.64, "refractive_index_at_589_nm": 3.0, "refractive_index_at_589_nm_by_polarisation": {"at 26° from a": 1.92, "along b": 3.18, "at 51° from c": 3.62}, "birefringence_at_long_wavelengths": 0.78, "birefringence_at_589_nm": 1.7, "abbe_number": null, "onset_of_direct_absorption_at_1_per_μm_eV": 2.18, "onset_above_band_gap_eV": 1.18, "onset_of_direct_absorption_at_10_per_μm_eV": 2.35, "direct_absorption_at_589_nm_per_μm": 0.85, "efficiency_of_an_ideal_solar_cell_0.5_μm_thick_by_direct_absorption_percent": 11.5}, "structure": {"cell": {"a": 12.844, "b": 5.621, "c": 7.108, "beta": 115.8}, "sites": [["Hg", "4i", 0.0744, 0, 0.2334], ["In", "4i", 0.2934, 0, 0.7081], ["B", "4i", 0.3625, 0, 0.2097], ["F", "4i", 0.2525, 0, 0.037], ["F", "4i", 0.4454, 0, 0.1311], ["F", "8j", 0.1254, 0.2966, 0.6692]], "relaxed_in": "r²SCAN+rVV10", "starting_structure": "a calculated one from the Alexandria database"}, "ground_state": {"method": "r²SCAN+rVV10", "program": "dft", "energy_above_hull_meV_per_atom": 43, "magnetic_order": "none"}, "notes_on_the_results": {"notes": ["Every transition is moved up by 0.08 eV, which makes the least direct gap 1.08 eV, as in HSE06. The band gap in HSE06 is 1.00 eV, and without phonons nothing is absorbed between the two.", "The transition across r²SCAN+rVV10's least direct gap, at the zone-boundary point k = (0, 0, 0.5), is forbidden or nearly so: its Kane energy 2|p|²/m is under 0.01 eV. The first transition at that point whose mean Kane energy is 1 eV or more lies 1.33 eV higher.", "Direct absorption that is under 1 per μm, but can still matter in a thick piece, begins at the least direct gap of 1.08 eV.", "Some polarisation reaches 1 per μm at 1.92 eV, and at 3.47 eV all of them do, a spread of 1.55 eV. The first polarisation lies at 52° from c and the last at 24° from a, 88° apart.", "Up to 8 eV, the mean ε₂, smoothed by 0.1 eV, has peaks of 13 at 3.1 eV and 4.5 at 6.3 eV.", "Light of 589 nm lies above the direct gap, so the index there is the real part of a complex one, which we haven't tested and which can change fast with the wavelength. The mean index rises by 0.3568 from 656 to 486 nm, for an Abbe number of 5.6, which doesn't count, since the crystal absorbs at or near those wavelengths.", "Sunlight (AM1.5G) offers 48.0 mA/cm² above the band gap of 1.00 eV, of which a film 500 nm thick on a mirror, with no reflection at its front, absorbs 18.1 by direct transitions. With only the radiative loss of a perfect absorber with that gap, a film's efficiency would be 11.5%.", "Spin–orbit coupling, which is left out, narrows the least direct gap by 0.06 eV, and may move the onsets by as much.", "The remaining notes are on the crystal's structure and ground state.", "The crystal's strongest bonds, judged by their lengths, formed layers before its relaxation, and now form a three-dimensional network.", "At its size, the gap in r²SCAN+rVV10 is typically 20 to 40% too narrow, by our tests, and can be under half the real one."]}, "run_times": {"this_property": ["HSE06 single point with band energies (14 atoms, 75 k-points, bands at 5 k-points): 31 s on 16 vCPUs (Intel Xeon).", "r²SCAN+rVV10 single point with independent-particle optics (14 atoms, 72 k-points, 36-point k-mesh for the optics, 112 bands, k·p interpolation between the k-points): 69 s on 4 vCPUs (Intel Xeon).", "r²SCAN+rVV10 single point with independent-particle optics (14 atoms, 72 k-points, 1 k-point for the optics, 20 empty bands): 56 s on 4 vCPUs (Intel Xeon).", "Together these used 17 vCPU-minutes."]}}